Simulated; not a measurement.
{"formula": "CoNi2Sb6", "space_group": "P-31m", "property": "plasma frequency and Fermi velocity", "method": {"name": "r²SCAN", "program": "The DFT code and BoltzTraP2 26.3.1", "known_error": "In our tests on 28 metals, its plasma frequencies missed the measured ones by 13% in the median and were mostly too high, most of all in the magnets Fe and FeSn, at 1.7 and 2.6 times the measured."}, "notes": ["BoltzTraP2 interpolated the bands from 368 irreducible k-points. The sums over the Fermi surface are at 300 K, without spin–orbit coupling. The plasma frequency is Drude's, unscreened. All electrons are taken to have one mean free path λ, which isn't calculated. Correlations that make electrons heavier are left out.", "The remaining notes are on the crystal's structure and ground state.", "r²SCAN puts the magnetic metals Cr, Fe and Co too low in energy beside many of their compounds, so one that has been made can seem unstable, most of all where that element is among its competing phases."], "values": {"plasma_frequency_eV": 3.23, "rms_fermi_velocity_1e5_m_per_s": 5.39, "resistivity_times_mean_free_path_1e-16_ohm_m2": 28.2, "lowest_plasma_frequency_eV": 2.48, "highest_plasma_frequency_eV": 4.35, "resistivity_times_mean_free_path_along_best_axis_1e-16_ohm_m2": 17.1, "resistivity_times_mean_free_path_along_worst_axis_1e-16_ohm_m2": 41.9}, "structure": {"cell": {"a": 6.55, "c": 5.032}, "sites": [["Co", "1a", 0, 0, 0], ["Ni", "2d", "1/3", "2/3", 0.5], ["Sb", "6k", 0.3421, 0, 0.2392]], "relaxed_in": "r²SCAN", "starting_structure": "a calculated one from the Alexandria database"}, "ground_state": {"method": "r²SCAN", "program": "dft", "energy_above_hull_meV_per_atom": 59, "magnetic_order": "none"}, "notes_on_the_results": {"notes": ["The plasma frequency is 2.48 eV in the ab plane and 4.35 along c, with a root mean square of 3.23. On their own k-mesh, these sums have 0.29 states per eV and atom at the Fermi level.", "The resistivity times λ is 41.9 × 10⁻¹⁶ Ω m² in the ab plane and 17.1 along c, with a harmonic mean of 28.2."]}, "run_times": {"this_property": ["r²SCAN single point with band energies (9 atoms, 288 k-points, bands at 56 k-points): 22 s on 4 vCPUs (AMD EPYC).", "r²SCAN single point with band energies, 4 runs (9 atoms, 288 k-points): from 11 s (bands at 146 k-points) to 22 s (bands at 320 k-points) on 16 vCPUs (AMD EPYC), summing to 67 s.", "BoltzTraP2, band interpolation and Boltzmann transport, 3 runs (9 atoms, 4 bands): from 4 s (56 irreducible k-points) to 5 s (368 irreducible k-points) on 4 vCPUs (AMD EPYC), summing to 13 s.", "Together these used 20 vCPU-minutes."]}}